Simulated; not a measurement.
{"formula": "La2WO6", "space_group": "Pmn2_1", "property": "thermal expansion", "method": {"name": "the quasi-harmonic approximation to first order (Grüneisen's relation), by finite displacements in r²SCAN", "program": "The DFT code for the forces and stresses, with our own scripts for the phonons and their sums", "known_error": "In our test of r²SCAN on 31 insulators without moments, mostly simple and all bonded in three dimensions, which left out unsettled results, the mean coefficient near 300 K was typically 9% from the measured one, and nine in ten were within 20%."}, "notes": ["Wavevectors q are in the reciprocal axes of the conventional cell.", "The values leave out spin–orbit coupling.", "The remaining notes are on the crystal's structure and ground state.", "A real form can lie above another if it is made at high pressure or temperature. DFT can also misrank two forms, as r²SCAN puts rutile above anatase, and hcp Co above bcc.", "In a wide-gap oxide of Ti, V, Nb, Ta, Mo or W, the gap in r²SCAN is typically 0 to 15% below the measured edge of absorption, by our tests."], "values": {"mean_linear_expansion_at_300_K_1e-6_per_K": null}, "structure": {"cell": {"a": 16.578, "b": 8.89, "c": 5.529}, "sites": [["La", "2a", 0, 0.0371, 0], ["La", "2a", 0, 0.7106, 0.4158], ["La", "4b", 0.1598, 0.0059, 0.5065], ["La", "4b", 0.1811, 0.3411, 0.0371], ["W", "2a", 0, 0.2492, 0.5205], ["W", "4b", 0.1682, 0.7299, 0.989], ["O", "2a", 0, 0.0077, 0.5414], ["O", "2a", 0, 0.4482, 0.5373], ["O", "4b", 0.0794, 0.2117, 0.2743], ["O", "4b", 0.0837, 0.2139, 0.7565], ["O", "4b", 0.0957, 0.874, 0.17], ["O", "4b", 0.0996, 0.7709, 0.7283], ["O", "4b", 0.1108, 0.5828, 0.1494], ["O", "4b", 0.2296, 0.572, 0.8593], ["O", "4b", 0.2416, 0.798, 0.231], ["O", "4b", 0.2449, 0.8608, 0.7701]], "relaxed_in": "r²SCAN", "starting_structure": "a measured one from the Crystallography Open Database"}, "ground_state": {"method": "r²SCAN", "program": "dft", "energy_above_hull_meV_per_atom": 7, "magnetic_order": "none"}, "notes_on_the_results": {"notes": ["The expansion isn't settled, since its modes vary too much over the zone: a set of wavevectors and a finer one give mean linear coefficients of 7.3 and 6.7 × 10⁻⁶/K, and differ by up to 2.2 along an axis. The numbers that follow may be far off, and aren't counted as results. The phonons are frozen waves at 2 special wavevectors, in supercells of up to 108 atoms, with the crystal pulled and pushed by up to 0.8%. As a check, a set that samples the zone more coarsely (one special wavevector, in a supercell of 108 atoms) gives a mean coefficient of 7.3 × 10⁻⁶/K and a mean Grüneisen parameter of 1.28, both at 300 K. Along an axis the two sets' coefficients differ by up to 2.2 × 10⁻⁶/K. Both sets were chosen by the learned potentials PET-MAD and PET-OMat, which give 7.4 and 9.1 × 10⁻⁶/K for the mean coefficient at 300 K, on structures that the potentials relaxed and DFT didn't.", "At 300 K the mean linear coefficient is 6.7 × 10⁻⁶/K: 5.8 along a, 6.5 along b and 7.7 along c. The mean coefficient is 5.6 at 200 K, 7.2 at 400 K, 7.5 at 500 K, 7.8 at 700 K, 8.0 at 1000 K and 8.0 at 1300 K, and averages 7.6 from 300 to 1000 K. The modes and the stiffness are kept as at 0 K, so above 300 K a real crystal's coefficient usually rises further than these do. At 100 K these wavevectors give 3.1, which may be far off, since they stand poorly for the lowest modes.", "At 300 K the coefficient is the mean Grüneisen parameter, 1.16, times the heat capacity, 2.16 J/(K cm³), over three times the bulk modulus, 126.2 GPa by Reuss's bound, all at the volume that zero-point motion gives at 0 K. The first two multiply to the thermal pressure coefficient, by which the pressure rises at fixed volume: 2.52 MPa/K. The full quasi-harmonic approximation, which lets the crystal soften as it swells and here, as a simplification, takes each frequency as a straight line in the strain, gives 6.9 × 10⁻⁶/K, and in insulators tends to overshoot.", "The lowest third of the modes, at 111 cm⁻¹ on average and with 54% of their kinetic energy on La, have a Grüneisen parameter of 1.07, and add 2.5 × 10⁻⁶/K to the mean coefficient. For the middle third (282 cm⁻¹, 79% on O) those are 1.40 and 2.9, and for the highest (583 cm⁻¹, 96% on O) 0.97 and 1.3. In the coarser set of wavevectors the parameters differ from these by up to 0.29, and the frequencies by up to 1%. Modes with a negative Grüneisen parameter cancel 10% of what the rest adds. In the coarser set that share is 1%.", "If the cell were held, the thermal pressure would grow by 2.36 along a, 2.60 along b and 2.62 along c, in MPa/K. The compliances that turn that into strain, at the volume of 0 K, are S₁₁ = 7.26, S₂₂ = 7.52, S₃₃ = 7.18, S₁₂ = −2.58, S₁₃ = −1.78 and S₂₃ = −2.66 per TPa.", "Zero-point motion changes the static crystal's volume by +0.54%, and warming to 300 K by a further +0.35%, which makes 15.22 Å³ per atom. That takes the bulk modulus from the static crystal's 128.7 GPa to 124.5. The heat capacity at 300 K is 19.8 J/(K·mol of atoms) at constant volume, and 19.9 at constant pressure.", "The calculated modes' frequencies follow, in cm⁻¹ at the volume of 0 K, with each one's Grüneisen parameter under an even pressure in brackets. At q = (1/2, 0, 0), which stands for 50.0% of the zone: 2 × 25 (0.77), 2 × 29 (1.80), 2 × 49 (−0.98), 2 × 51 (1.61), 2 × 66 (1.02), 2 × 74 (1.76), 2 × 79 (−1.50), 2 × 83 (1.42), 2 × 93 (1.69), 2 × 96 (2.19), 2 × 100 (1.41), 2 × 108 (1.96), 2 × 109 (1.54), 2 × 113 (1.49), 2 × 117 (1.16), 2 × 121 (1.20), 2 × 122 (1.25), 2 × 129 (1.57), 2 × 133 (1.64), 2 × 136 (1.84), 2 × 142 (1.72), 2 × 149 (1.16), 2 × 156 (2.01), 2 × 160 (2.51), 2 × 165 (2.06), 2 × 168 (1.95), 2 × 173 (1.66), 2 × 176 (1.65), 2 × 185 (1.95), 2 × 192 (1.72), 2 × 196 (1.52), 2 × 203 (1.57), 2 × 211 (1.66), 2 × 219 (1.51), 2 × 221 (1.93), 2 × 231 (1.90), 2 × 240 (1.96), 2 × 245 (2.43), 2 × 252 (0.84), 2 × 264 (0.65), 2 × 270 (1.21), 2 × 276 (1.07), 2 × 284 (1.64), 2 × 300 (1.19), 2 × 308 (1.00), 2 × 311 (0.85), 2 × 328 (1.22), 2 × 330 (0.44), 2 × 353 (0.57), 2 × 358 (1.01), 2 × 374 (1.66), 2 × 389 (0.91), 2 × 395 (1.22), 2 × 405 (0.94), 2 × 423 (1.08), 2 × 427 (0.92), 2 × 438 (1.05), 2 × 445 (1.08), 2 × 451 (0.89), 2 × 475 (1.02), 2 × 483 (1.06), 2 × 486 (1.05), 2 × 496 (1.09), 2 × 521 (1.27), 2 × 523 (1.16), 2 × 539 (1.37), 2 × 546 (1.29), 2 × 559 (1.12), 2 × 562 (1.01), 2 × 579 (1.14), 2 × 598 (0.84), 2 × 604 (0.96), 2 × 624 (0.68), 2 × 656 (0.54), 2 × 682 (0.55), 2 × 697 (0.69), 2 × 715 (0.81), 2 × 747 (0.97), 2 × 811 (0.46), 2 × 812 (0.46), 2 × 885 (0.66). At q = (1/2, 0, 1/2), which stands for 50.0% of the zone: 2 × 25 (−15), 2 × 69 (1.34), 2 × 70 (1.45), 2 × 73 (0.81), 2 × 76 (0.30), 2 × 78 (1.31), 2 × 83 (1.27), 2 × 89 (0.96), 2 × 97 (1.23), 2 × 97 (1.64), 2 × 102 (1.29), 2 × 105 (1.18), 2 × 113 (1.48), 2 × 115 (1.41), 2 × 117 (0.72), 2 × 121 (1.96), 2 × 123 (1.24), 2 × 127 (1.94), 2 × 130 (2.09), 2 × 137 (1.69), 2 × 142 (1.94), 2 × 144 (1.98), 2 × 151 (1.63), 2 × 163 (0.19), 2 × 165 (1.27), 2 × 171 (1.51), 2 × 176 (2.02), 2 × 177 (2.05), 2 × 182 (1.99), 2 × 189 (2.72), 2 × 203 (1.51), 2 × 213 (1.87), 2 × 220 (1.80), 2 × 224 (1.85), 2 × 243 (1.53), 2 × 246 (1.26), 2 × 253 (1.05), 2 × 256 (0.96), 2 × 270 (1.09), 2 × 272 (2.09), 2 × 282 (1.61), 2 × 290 (1.53), 2 × 299 (1.22), 2 × 302 (1.06), 2 × 311 (1.33), 2 × 320 (1.22), 2 × 336 (0.43), 2 × 339 (0.49), 2 × 357 (1.58), 2 × 366 (1.20), 2 × 373 (0.91), 2 × 384 (1.30), 2 × 391 (0.71), 2 × 393 (1.24), 2 × 409 (0.96), 2 × 432 (0.96), 2 × 438 (1.12), 2 × 444 (0.84), 2 × 452 (0.95), 2 × 461 (0.95), 2 × 470 (1.05), 2 × 484 (1.00), 2 × 509 (1.29), 2 × 528 (1.21), 2 × 530 (1.27), 2 × 536 (1.08), 2 × 540 (1.13), 2 × 544 (1.04), 2 × 561 (1.13), 2 × 582 (1.04), 2 × 596 (1.12), 2 × 616 (0.86), 2 × 629 (0.63), 2 × 650 (0.47), 2 × 670 (0.76), 2 × 688 (0.72), 2 × 708 (0.95), 2 × 747 (0.69), 2 × 809 (0.45), 2 × 811 (0.49), 2 × 881 (0.66).", "In DFT the crystal has no imaginary mode at the wavevectors that were calculated for these numbers, near the volume that zero-point motion gives it. It is stable throughout the zone in the learned potentials PET-MAD and PET-OMat, on structures that the potentials relaxed and DFT didn't. Left out are defects, melting and other changes of phase, and any anharmonicity beyond the modes' shift with strain.", "A separate calculation of its harmonic spectrum, by frozen waves, found no imaginary mode at its own wavevectors.", "The remaining notes are on the crystal's structure and ground state.", "The crystal lies 7 meV per atom above another structure of this formula, one from the Materials Project in space group P2_12_12_1."]}, "run_times": {"this_property": ["The learned potential PET-MAD, relaxation, and quasi-harmonic phonons in supercells (54-atom unit cell): 16 min on 16 vCPUs (AMD EPYC).", "The learned potential PET-OMat, relaxation, and quasi-harmonic phonons in supercells (54-atom unit cell): 11 min on 16 vCPUs (AMD EPYC).", "r²SCAN single point, 67 runs (54 atoms, 30 k-points): 52 s to 6.2 min each on 4 vCPUs, summing to 1.9 h.", "r²SCAN single point, 771 runs: from 16 s (54 atoms, 30 k-points) to 6.0 min (108 atoms, 18 k-points) on 16 vCPUs, summing to 33 h.", "Together these used 540 vCPU-hours."]}}